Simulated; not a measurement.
{"formula": "Zr5MnSb3", "space_group": "P-62m", "property": "magnetic moments under pressure", "method": {"name": "r²SCAN, from cells of slightly less and more volume with the shape and atoms relaxed, at 0 K", "program": "dft", "known_error": "In our tests of r²SCAN on three strongly magnetic metals, the net moment's fall with pressure was within 12% of the measured one in two of them, but three times too small in YFe₂, and in 29 crystals whose d ln m/d ln V was 1 or more, another meta-GGA found no magnetic order in half, and typically differed by a factor of two in the rest."}, "notes": ["The values leave out spin–orbit coupling.", "The remaining notes are on the crystal's structure and ground state.", "r²SCAN can give a metal moments that are too large, or that the real one lacks, and can choose the wrong order."], "structure": {"cell": {"a": 8.689, "c": 5.826}, "sites": [["Zr", "3f", 0.2555, 0, 0], ["Zr", "3g", 0.7137, 0, 0.5], ["Zr", "4h", "1/3", "2/3", 0.2518], ["Mn", "2e", 0, 0, 0.2854], ["Sb", "3f", 0.6093, 0, 0], ["Sb", "3g", 0.3725, 0, 0.5]], "relaxed_in": "r²SCAN", "starting_structure": "a calculated one from the Materials Cloud three-dimensional crystals database, as copied in the data set Massive Atomic Diversity"}, "values": {"log_moment_slope_with_log_volume": 0.98, "hydrostatic_bulk_modulus_GPa": 114}, "ground_state": {"method": "r²SCAN", "program": "dft", "energy_above_hull_meV_per_atom": 56, "magnetic_order": "antiferromagnetic"}, "notes_on_the_results": {"notes": ["With 2% less and more volume (steps of 0.02 in ln V), and the shape and atoms relaxed, in the same magnetic order, the pressure changes by +2.38 and −2.19 GPa, which is a bulk modulus of 114 GPa. Each 1% of volume changes a by 0.33% and c by 0.33%.", "The integral of the spin density's size, which is 0.51 μB per atom, changes by −1.99% when squeezed and by +1.93% when stretched, so d ln m/d ln V is 0.98.", "The remaining notes are on the crystal's structure and ground state.", "The crystal's relaxation began in space group P6_3/mcm with 18 atoms in the primitive cell, and didn't keep that symmetry.", "Against the structure on which the magnetic orders were first compared, the lowest one's relaxation shifts atoms by up to 0.21 Å."]}, "run_times": {"this_property": ["r²SCAN relaxation in a fixed cell, 6 runs (36 atoms, 144 k-points, spin-polarised): from 4.7 min (2 steps) to 7.4 min (4 steps) on 16 vCPUs (AMD EPYC), summing to 37 min."]}}